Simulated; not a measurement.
{"material": "amorphous La₁O₀.₉₁N₀.₃₉ on InSb", "family": "amorphous insulators on silicon, germanium and other cubic channels", "design": {"channel": "InSb", "host": "La", "guest": "La", "share": 0.1, "nitrogen": 0.3}, "what": "one periodic stack of amorphous La₁O₀.₉₁N₀.₃₉ and InSb(001), with two interfaces", "formula": "In48La71N31O72Sb40", "method": "A stack is periodic, with two abrupt interfaces on InSb(001), and has no native oxide, interlayer, hydrogen or fixed charge. Both of the channel's faces end in In. The insulator has just enough extra anions to take the electrons of the faces' cut bonds. The insulator was melted and quenched between the faces by the learned potential PET-MAD, with every mass set to 25 u, under restraints that keep the channel whole, its back bonds free of anions, the anions apart and the film unpolarised. Then r²SCAN relaxed it for up to about eight steps at one k-point, with the channel's inner planes held, and lined up the two sides by the potentials at their atoms. The insulator's edges are medians over 6 cells of the glass alone, which PET-MAD quenched and r²SCAN relaxed. They are from PBE0 with 1/ε∞ of exact exchange, in one snapshot of PET-MAD's zero-point and 300 K vibrations. The channel's edges are HSE06's at r²SCAN's lattice, with the valence edge raised as spin–orbit coupling raises r²SCAN's. The code is our DFT code, but for the channel's lattice and spin–orbit shift and the glass's ε∞, which are VASP's.", "check_against_measurements": {"summary": "This method failed its check, against internal photoemission from one group on 12 channels and photoemission from seven groups on silicon. Between channels, a change in the insulator's conduction edge over the channel's valence edge was 0.68 eV off (root mean square), where 0.5 was allowed and predicting no change gives 0.70. A change of insulator was 0.69 eV off for electrons, against 0.64, and 0.87 for holes, against 0.92. Without silica, both were about twice as far off as predicting no change. Against internal photoemission, the conduction edges of insulators other than silica lay 0.5 eV too low on silicon, on average, and 0.5 eV too high on germanium. Barriers for holes were 0.7 eV too high on average, and Al₂O₃'s and HfO₂'s on silicon 0.9 to 2.3 eV too high. Nine of the alloy channels weren't compared, SiGe among them. The channel's gap, which the barrier for electrons subtracts, is unchecked, as are the density, the permittivity and the bonds.", "properties": {}}, "caveats": ["The potential feels no long-range field, and it sets where the ions near the interface end up, and so the interface's dipole. Melting eight pairs again in r²SCAN moved their mean barriers by up to 0.7 eV, and the standard errors leave that out.", "A stack has a gap if r²SCAN gives it over 0.3 eV at its one k-point. The others are averaged in, and the mean is unsound if they are the majority.", "By our own rule, a cell is partly crystallised if its cations' strongest Bragg peak is over half a perfect crystal's. Glassy ones have 0.15 to 0.4 of it, and some lie between.", "The hybrid's gaps of these glasses can miss those of real films by about 2 eV either way. Silica's is 9.9 eV against a measured 8.9 (Afanas'ev and Stesmans, 2000)."], "caution": "Some of these results are doubtful; see the notes after them.", "this_stack": {"electron_barrier_ev": 2.185, "hole_barrier_ev": 0.599, "r2scan_gap_at_one_k_point_ev": 0.722}, "mean_of_all_stacks": {"electron_barrier_ev": 2.077, "hole_barrier_ev": 0.706, "percent_with_a_gap": 60.0}, "partly_crystallised": false, "strongest_bragg_peak_of_the_cations": 0.226, "mean_atom_of_the_channel_faces": {"bonds_to_insulator_anions": 1.938, "bonds_to_insulator_cations": 0.0, "bonds_along_the_face": 0.0, "share_with_under_four_bonds": 0.062}, "largest_force_left_ev_angstrom": 0.113, "quench_ps": 13.8, "structure_from_learned_potential": {"lattice_angstrom": [[13.113, 0.0, 0.0], [0.0, 13.113, 0.0], [0.0, 0.0, 37.762]], "sites_fractional": [["In", 0.0534, 0.0415, 0.4372], ["In", 0.2411, 0.266, 0.4335], ["In", 0.066, 0.5583, 0.4383], ["In", 0.2755, 0.7333, 0.4244], ["In", 0.4514, 0.9655, 0.4282], ["In", 0.7569, 0.2166, 0.439], ["In", 0.5546, 0.5207, 0.4197], ["In", 0.7261, 0.7201, 0.45], ["Sb", 0.1219, 0.3926, 0.3911], ["Sb", 0.3642, 0.1304, 0.3908], ["Sb", 0.1304, 0.8744, 0.393], ["Sb", 0.3957, 0.6129, 0.3826], ["Sb", 0.6405, 0.3476, 0.3915], ["Sb", 0.8858, 0.1093, 0.3934], ["Sb", 0.6282, 0.8688, 0.3981], ["Sb", 0.882, 0.6339, 0.4021], ["In", 0.9988, 0.2507, 0.349], ["In", 0.2475, 0.9987, 0.3465], ["In", 0.9967, 0.7511, 0.3498], ["In", 0.2491, 0.4982, 0.3448], ["In", 0.4983, 0.2467, 0.3466], ["In", 0.7464, 0.9959, 0.349], ["In", 0.5113, 0.7603, 0.346], ["In", 0.7602, 0.5034, 0.351], ["Sb", 0.125, 0.125, 0.3038], ["Sb", 0.375, 0.375, 0.3038], ["Sb", 0.125, 0.625, 0.3038], ["Sb", 0.375, 0.875, 0.3038], ["Sb", 0.625, 0.125, 0.3038], ["Sb", 0.875, 0.375, 0.3038], ["Sb", 0.625, 0.625, 0.3038], ["Sb", 0.875, 0.875, 0.3038], ["In", 0.0, 0.0, 0.2604], ["In", 0.25, 0.25, 0.2604], ["In", 0.0, 0.5, 0.2604], ["In", 0.25, 0.75, 0.2604], ["In", 0.5, 0.0, 0.2604], ["In", 0.75, 0.25, 0.2604], ["In", 0.5, 0.5, 0.2604], ["In", 0.75, 0.75, 0.2604], ["Sb", 0.125, 0.375, 0.217], ["Sb", 0.375, 0.125, 0.217], ["Sb", 0.125, 0.875, 0.217], ["Sb", 0.375, 0.625, 0.217], ["Sb", 0.625, 0.375, 0.217], ["Sb", 0.875, 0.125, 0.217], ["Sb", 0.625, 0.875, 0.217], ["Sb", 0.875, 0.625, 0.217], ["In", 0.0, 0.25, 0.1736], ["In", 0.25, 0.0, 0.1736], ["In", 0.0, 0.75, 0.1736], ["In", 0.25, 0.5, 0.1736], ["In", 0.5, 0.25, 0.1736], ["In", 0.75, 0.0, 0.1736], ["In", 0.5, 0.75, 0.1736], ["In", 0.75, 0.5, 0.1736], ["Sb", 0.125, 0.125, 0.1302], ["Sb", 0.375, 0.375, 0.1302], ["Sb", 0.125, 0.625, 0.1302], ["Sb", 0.375, 0.875, 0.1302], ["Sb", 0.625, 0.125, 0.1302], ["Sb", 0.875, 0.375, 0.1302], ["Sb", 0.625, 0.625, 0.1302], ["Sb", 0.875, 0.875, 0.1302], ["In", 0.0049, 0.9952, 0.0857], ["In", 0.2497, 0.2516, 0.0859], ["In", 0.9999, 0.5013, 0.0871], ["In", 0.2577, 0.7421, 0.085], ["In", 0.4989, 0.0016, 0.0889], ["In", 0.7571, 0.2414, 0.0853], ["In", 0.5023, 0.4973, 0.0844], ["In", 0.7615, 0.7393, 0.0862], ["Sb", 0.1195, 0.3841, 0.0387], ["Sb", 0.375, 0.1197, 0.0436], ["Sb", 0.139, 0.8764, 0.0425], ["Sb", 0.3758, 0.616, 0.0353], ["Sb", 0.6262, 0.3589, 0.0407], ["Sb", 0.8849, 0.1202, 0.0367], ["Sb", 0.6371, 0.8824, 0.0481], ["Sb", 0.893, 0.6224, 0.0353], ["In", 0.9754, 0.28, 0.9934], ["In", 0.2866, 0.974, 0.9963], ["In", 0.047, 0.7434, 0.9937], ["In", 0.2019, 0.5322, 0.9893], ["In", 0.5224, 0.1984, 0.997], ["In", 0.7283, 0.0183, 0.9977], ["In", 0.4858, 0.7914, 0.0073], ["In", 0.7823, 0.4577, 0.0004], ["La", 0.536, 0.9125, 0.756], ["La", 0.362, 0.1898, 0.7418], ["O", 0.0789, 0.5464, 0.6797], ["La", 0.2247, 0.1794, 0.5875], ["La", 0.4003, 0.3279, 0.6495], ["La", 0.1823, 0.4392, 0.6101], ["La", 0.6714, 0.6558, 0.5954], ["La", 0.5546, 0.9455, 0.9383], ["O", 0.3934, 0.006, 0.7375], ["La", 0.6812, 0.39, 0.6401], ["La", 0.2609, 0.9586, 0.7822], ["La", 0.9952, 0.3076, 0.4888], ["La", 0.4352, 0.5196, 0.8724], ["N", 0.5448, 0.2124, 0.7344], ["N", 0.8524, 0.695, 0.5917], ["O", 0.2199, 0.435, 0.8455], ["La", 0.0529, 0.0053, 0.8417], ["N", 0.1894, 0.6429, 0.4607], ["La", 0.4714, 0.58, 0.6632], ["O", 0.6817, 0.0427, 0.7002], ["O", 0.6586, 0.5535, 0.7527], ["O", 0.9565, 0.3635, 0.7739], ["La", 0.233, 0.23, 0.8437], ["La", 0.7284, 0.72, 0.9668], ["La", 0.5356, 0.6441, 0.7916], ["N", 0.535, 0.4223, 0.6786], ["La", 0.3566, 0.7149, 0.9393], ["N", 0.2115, 0.0643, 0.959], ["La", 0.5583, 0.3934, 0.7429], ["La", 0.3295, 0.6705, 0.5688], ["O", 0.7045, 0.333, 0.7816], ["O", 0.9137, 0.4112, 0.5356], ["La", 0.4692, 0.4152, 0.5637], ["La", 0.661, 0.1874, 0.5806], ["O", 0.1433, 0.7664, 0.7122], ["La", 0.9698, 0.2577, 0.8885], ["La", 0.9068, 0.5702, 0.6406], ["La", 0.8288, 0.1009, 0.6622], ["La", 0.064, 0.2046, 0.7661], ["O", 0.3529, 0.8523, 0.4529], ["O", 0.3709, 0.3762, 0.7401], ["O", 0.5942, 0.803, 0.6151], ["La", 0.999, 0.6415, 0.7283], ["N", 0.3179, 0.3349, 0.5908], ["N", 0.0248, 0.6447, 0.8763], ["N", 0.2105, 0.0423, 0.6295], ["La", 0.2811, 0.0111, 0.9004], ["O", 0.4381, 0.2848, 0.9592], ["La", 0.7344, 0.4077, 0.5221], ["La", 0.3649, 0.9071, 0.5112], ["La", 0.1975, 0.1303, 0.5026], ["La", 0.3311, 0.9893, 0.674], ["O", 0.857, 0.1931, 0.717], ["O", 0.6165, 0.788, 0.7192], ["La", 0.0398, 0.0345, 0.9539], ["La", 0.5561, 0.6566, 0.5098], ["O", 0.3477, 0.6567, 0.703], ["O", 0.2956, 0.4822, 0.6578], ["O", 0.6735, 0.7586, 0.8057], ["La", 0.9164, 0.8413, 0.6328], ["La", 0.705, 0.1588, 0.7553], ["La", 0.0096, 0.7386, 0.8204], ["O", 0.5625, 0.7538, 0.9562], ["O", 0.9588, 0.5875, 0.7907], ["La", 0.1801, 0.9057, 0.588], ["La", 0.1196, 0.1413, 0.6736], ["O", 0.0507, 0.2253, 0.9475], ["O", 0.2796, 0.2075, 0.903], ["O", 0.8654, 0.1039, 0.9149], ["O", 0.7411, 0.9054, 0.9575], ["O", 0.866, 0.3831, 0.6481], ["O", 0.2295, 0.8024, 0.5334], ["La", 0.7935, 0.8789, 0.7932], ["La", 0.7335, 0.6476, 0.7053], ["La", 0.0708, 0.4552, 0.808], ["La", 0.2598, 0.482, 0.4957], ["N", 0.1601, 0.6661, 0.9602], ["La", 0.4941, 0.2117, 0.482], ["N", 0.349, 0.173, 0.6813], ["La", 0.6592, 0.9772, 0.5009], ["N", 0.0788, 0.9693, 0.8987], ["La", 0.2051, 0.4288, 0.7131], ["La", 0.6682, 0.7258, 0.8657], ["N", 0.2353, 0.0479, 0.8343], ["La", 0.8542, 0.8008, 0.5383], ["O", 0.4036, 0.5505, 0.5213], ["N", 0.0715, 0.1991, 0.5382], ["La", 0.243, 0.2491, 0.9599], ["N", 0.6257, 0.11, 0.9666], ["O", 0.8205, 0.3032, 0.4791], ["N", 0.0934, 0.2888, 0.7104], ["O", 0.2788, 0.8298, 0.8994], ["O", 0.7844, 0.9437, 0.6375], ["La", 0.7403, 0.2181, 0.9276], ["N", 0.4688, 0.0396, 0.8936], ["O", 0.7491, 0.3419, 0.5784], ["La", 0.156, 0.5161, 0.8967], ["O", 0.163, 0.5401, 0.7588], ["N", 0.901, 0.8822, 0.8426], ["La", 0.1132, 0.799, 0.4881], ["O", 0.1046, 0.2719, 0.6216], ["O", 0.2112, 0.425, 0.9482], ["O", 0.6717, 0.9064, 0.8832], ["O", 0.0835, 0.9805, 0.4901], ["La", 0.6002, 0.0373, 0.8505], ["O", 0.811, 0.3375, 0.8858], ["O", 0.0103, 0.4215, 0.8722], ["La", 0.6616, 0.3677, 0.8488], ["O", 0.6914, 0.1987, 0.6421], ["O", 0.9817, 0.7134, 0.5107], ["O", 0.4361, 0.5618, 0.9326], ["O", 0.6407, 0.1944, 0.8732], ["O", 0.4575, 0.5666, 0.6025], ["La", 0.926, 0.3546, 0.7076], ["N", 0.6984, 0.5765, 0.6485], ["O", 0.6303, 0.5367, 0.5471], ["O", 0.7601, 0.5396, 0.8448], ["O", 0.7937, 0.7122, 0.9112], ["O", 0.9969, 0.9029, 0.5769], ["O", 0.2891, 0.6278, 0.8846], ["N", 0.6576, 0.0096, 0.7894], ["O", 0.6532, 0.1346, 0.4688], ["La", 0.8058, 0.4862, 0.7827], ["O", 0.3537, 0.6077, 0.8015], ["O", 0.0752, 0.4685, 0.4875], ["La", 0.4638, 0.2322, 0.897], ["O", 0.8614, 0.5237, 0.7226], ["La", 0.0995, 0.781, 0.9103], ["N", 0.3193, 0.293, 0.4828], ["O", 0.3999, 0.2922, 0.8402], ["O", 0.2819, 0.0222, 0.5499], ["La", 0.9328, 0.3168, 0.5921], ["O", 0.1952, 0.5412, 0.5539], ["O", 0.5836, 0.027, 0.5557], ["O", 0.4559, 0.7901, 0.5438], ["N", 0.5024, 0.6776, 0.8549], ["O", 0.5406, 0.3063, 0.6083], ["O", 0.5766, 0.2946, 0.528], ["La", 0.0144, 0.5575, 0.5414], ["O", 0.521, 0.4699, 0.8097], ["N", 0.8992, 0.7195, 0.6801], ["La", 0.8755, 0.5394, 0.8892], ["La", 0.2142, 0.6757, 0.6653], ["N", 0.5577, 0.3973, 0.8989], ["N", 0.6306, 0.5899, 0.4593], ["O", 0.9351, 0.8104, 0.7617], ["N", 0.1066, 0.1856, 0.453], ["O", 0.9853, 0.8432, 0.9538], ["La", 0.5525, 0.1447, 0.6762], ["O", 0.7029, 0.5407, 0.9622], ["O", 0.9854, 0.0001, 0.6721], ["La", 0.8464, 0.9108, 0.9044], ["O", 0.4113, 0.8164, 0.7848], ["La", 0.3328, 0.757, 0.8442], ["O", 0.0437, 0.1888, 0.8375], ["La", 0.5399, 0.4537, 0.9563], ["La", 0.035, 0.908, 0.7224], ["La", 0.2659, 0.6973, 0.7586], ["O", 0.8171, 0.9791, 0.5248], ["La", 0.6438, 0.887, 0.6679], ["O", 0.8468, 0.3412, 0.9685], ["La", 0.4903, 0.9185, 0.5923], ["N", 0.3974, 0.8815, 0.9723], ["N", 0.1409, 0.0491, 0.7382], ["La", 0.3436, 0.4265, 0.7995], ["N", 0.2764, 0.778, 0.6175], ["O", 0.8602, 0.1493, 0.5932], ["La", 0.9503, 0.0585, 0.5511], ["N", 0.4954, 0.9829, 0.6508], ["N", 0.6999, 0.7873, 0.5009], ["N", 0.1753, 0.8048, 0.8033], ["O", 0.2015, 0.2985, 0.7839], ["O", 0.4645, 0.0313, 0.4812], ["O", 0.0126, 0.4879, 0.5978]]}, "structure_after_r2scan": {"lattice_angstrom": [[13.113, 0.0, 0.0], [0.0, 13.113, 0.0], [0.0, 0.0, 37.762]], "sites_fractional": [["In", 0.0672, 0.0372, 0.4334], ["In", 0.2384, 0.2572, 0.4363], ["In", 0.0578, 0.5444, 0.4362], ["In", 0.2674, 0.7234, 0.4235], ["In", 0.4555, 0.9549, 0.4285], ["In", 0.734, 0.221, 0.4393], ["In", 0.5551, 0.5136, 0.4232], ["In", 0.7154, 0.7175, 0.4532], ["Sb", 0.1258, 0.384, 0.3904], ["Sb", 0.3648, 0.1228, 0.3923], ["Sb", 0.1312, 0.8694, 0.3894], ["Sb", 0.3963, 0.6059, 0.3836], ["Sb", 0.6386, 0.351, 0.3879], ["Sb", 0.879, 0.1094, 0.397], ["Sb", 0.6298, 0.8632, 0.3969], ["Sb", 0.8757, 0.6322, 0.4025], ["In", 0.994, 0.246, 0.3507], ["In", 0.2494, 0.9998, 0.346], ["In", 0.9917, 0.7474, 0.3496], ["In", 0.2486, 0.4962, 0.3449], ["In", 0.493, 0.2419, 0.3471], ["In", 0.7475, 0.997, 0.3501], ["In", 0.5082, 0.757, 0.3467], ["In", 0.7599, 0.5045, 0.3504], ["Sb", 0.125, 0.125, 0.3038], ["Sb", 0.375, 0.375, 0.3038], ["Sb", 0.125, 0.625, 0.3038], ["Sb", 0.375, 0.875, 0.3038], ["Sb", 0.625, 0.125, 0.3038], ["Sb", 0.875, 0.375, 0.3038], ["Sb", 0.625, 0.625, 0.3038], ["Sb", 0.875, 0.875, 0.3038], ["In", 0.0, 0.0, 0.2604], ["In", 0.25, 0.25, 0.2604], ["In", 0.0, 0.5, 0.2604], ["In", 0.25, 0.75, 0.2604], ["In", 0.5, 0.0, 0.2604], ["In", 0.75, 0.25, 0.2604], ["In", 0.5, 0.5, 0.2604], ["In", 0.75, 0.75, 0.2604], ["Sb", 0.125, 0.375, 0.217], ["Sb", 0.375, 0.125, 0.217], ["Sb", 0.125, 0.875, 0.217], ["Sb", 0.375, 0.625, 0.217], ["Sb", 0.625, 0.375, 0.217], ["Sb", 0.875, 0.125, 0.217], ["Sb", 0.625, 0.875, 0.217], ["Sb", 0.875, 0.625, 0.217], ["In", 0.0, 0.25, 0.1736], ["In", 0.25, 0.0, 0.1736], ["In", 0.0, 0.75, 0.1736], ["In", 0.25, 0.5, 0.1736], ["In", 0.5, 0.25, 0.1736], ["In", 0.75, 0.0, 0.1736], ["In", 0.5, 0.75, 0.1736], ["In", 0.75, 0.5, 0.1736], ["Sb", 0.125, 0.125, 0.1302], ["Sb", 0.375, 0.375, 0.1302], ["Sb", 0.125, 0.625, 0.1302], ["Sb", 0.375, 0.875, 0.1302], ["Sb", 0.625, 0.125, 0.1302], ["Sb", 0.875, 0.375, 0.1302], ["Sb", 0.625, 0.625, 0.1302], ["Sb", 0.875, 0.875, 0.1302], ["In", 0.9995, 0.0007, 0.0856], ["In", 0.2425, 0.2581, 0.0856], ["In", 0.9965, 0.5043, 0.0866], ["In", 0.2541, 0.7453, 0.0858], ["In", 0.4947, 0.0055, 0.0889], ["In", 0.7506, 0.2484, 0.0856], ["In", 0.4979, 0.5013, 0.0844], ["In", 0.7557, 0.7448, 0.0861], ["Sb", 0.1171, 0.3891, 0.039], ["Sb", 0.3672, 0.1244, 0.0453], ["Sb", 0.1357, 0.8816, 0.0452], ["Sb", 0.3705, 0.6219, 0.0372], ["Sb", 0.6191, 0.3661, 0.0415], ["Sb", 0.8758, 0.1272, 0.0386], ["Sb", 0.6304, 0.8861, 0.0483], ["Sb", 0.8852, 0.6291, 0.0374], ["In", 0.9629, 0.2895, 0.9955], ["In", 0.2729, 0.9846, 0.9967], ["In", 0.0405, 0.7509, 0.9967], ["In", 0.2027, 0.5416, 0.9889], ["In", 0.5072, 0.2137, 0.9985], ["In", 0.7159, 0.0308, 0.999], ["In", 0.4766, 0.7964, 0.0075], ["In", 0.769, 0.4721, 0.0008], ["La", 0.5098, 0.9339, 0.7541], ["La", 0.3288, 0.2058, 0.7427], ["O", 0.0438, 0.5618, 0.6821], ["La", 0.1997, 0.1894, 0.5897], ["La", 0.3685, 0.3475, 0.653], ["La", 0.1566, 0.4505, 0.6106], ["La", 0.642, 0.6791, 0.5956], ["La", 0.5359, 0.9628, 0.9401], ["O", 0.3651, 0.0222, 0.7347], ["La", 0.6504, 0.4157, 0.6434], ["La", 0.2338, 0.9778, 0.7829], ["La", 0.9683, 0.3016, 0.4908], ["La", 0.4041, 0.5368, 0.8741], ["N", 0.5105, 0.2316, 0.7358], ["N", 0.8221, 0.7149, 0.5946], ["O", 0.1939, 0.4553, 0.8474], ["La", 0.0299, 0.0221, 0.8422], ["N", 0.1747, 0.6371, 0.4593], ["La", 0.4504, 0.6015, 0.6651], ["O", 0.6436, 0.0581, 0.7006], ["O", 0.6236, 0.5775, 0.753], ["O", 0.9231, 0.387, 0.7749], ["La", 0.2029, 0.25, 0.8445], ["La", 0.718, 0.7361, 0.9674], ["La", 0.5073, 0.6643, 0.7937], ["N", 0.5055, 0.441, 0.6812], ["La", 0.3367, 0.7325, 0.9392], ["N", 0.1922, 0.0741, 0.9608], ["La", 0.525, 0.4129, 0.7447], ["La", 0.2995, 0.6772, 0.5677], ["O", 0.6727, 0.3543, 0.7828], ["O", 0.8908, 0.4122, 0.5356], ["La", 0.4461, 0.4282, 0.5669], ["La", 0.6382, 0.2091, 0.5854], ["O", 0.1146, 0.783, 0.7139], ["La", 0.9445, 0.2739, 0.8912], ["La", 0.8835, 0.5914, 0.6421], ["La", 0.7969, 0.1151, 0.6677], ["La", 0.0241, 0.2221, 0.7675], ["O", 0.3619, 0.8332, 0.4477], ["O", 0.3373, 0.3922, 0.742], ["O", 0.5623, 0.8342, 0.6068], ["La", 0.9683, 0.6605, 0.7305], ["N", 0.2917, 0.3468, 0.5927], ["N", 0.0004, 0.6638, 0.8784], ["N", 0.1779, 0.0504, 0.6283], ["La", 0.2613, 0.0289, 0.9], ["O", 0.4232, 0.2997, 0.9612], ["La", 0.7079, 0.4205, 0.5226], ["La", 0.3221, 0.9006, 0.5042], ["La", 0.179, 0.1305, 0.5056], ["La", 0.306, 0.0112, 0.6715], ["O", 0.8281, 0.2074, 0.7228], ["O", 0.5829, 0.8128, 0.7155], ["La", 0.0201, 0.0433, 0.9549], ["La", 0.5281, 0.6649, 0.509], ["O", 0.3234, 0.6801, 0.7034], ["O", 0.2584, 0.4934, 0.6606], ["O", 0.6484, 0.7722, 0.8085], ["La", 0.8924, 0.8608, 0.6367], ["La", 0.6726, 0.1801, 0.7579], ["La", 0.9823, 0.7574, 0.8222], ["O", 0.5501, 0.7626, 0.9566], ["O", 0.9268, 0.6072, 0.7932], ["La", 0.1534, 0.91, 0.5863], ["La", 0.0926, 0.1593, 0.6753], ["O", 0.0331, 0.2356, 0.9494], ["O", 0.2557, 0.2231, 0.9038], ["O", 0.838, 0.1233, 0.9155], ["O", 0.7273, 0.9205, 0.9588], ["O", 0.8364, 0.4104, 0.6501], ["O", 0.1937, 0.7956, 0.5316], ["La", 0.764, 0.8955, 0.7942], ["La", 0.7022, 0.6749, 0.7065], ["La", 0.0409, 0.4734, 0.8094], ["La", 0.2426, 0.4743, 0.4978], ["N", 0.1491, 0.6753, 0.9626], ["La", 0.4777, 0.1907, 0.4967], ["N", 0.3022, 0.1923, 0.6827], ["La", 0.6463, 0.9816, 0.5004], ["N", 0.0479, 0.9811, 0.8996], ["La", 0.169, 0.4413, 0.7163], ["La", 0.639, 0.7422, 0.8688], ["N", 0.2123, 0.0679, 0.8357], ["La", 0.8382, 0.8091, 0.5416], ["O", 0.3817, 0.5545, 0.5209], ["N", 0.0434, 0.1928, 0.5375], ["La", 0.2219, 0.26, 0.9605], ["N", 0.6108, 0.1221, 0.9699], ["O", 0.7937, 0.3048, 0.4803], ["N", 0.0551, 0.3043, 0.7112], ["O", 0.258, 0.85, 0.9009], ["O", 0.7561, 0.9613, 0.6396], ["La", 0.7136, 0.2351, 0.9281], ["N", 0.4466, 0.0573, 0.8974], ["O", 0.7225, 0.3654, 0.5816], ["La", 0.1291, 0.5329, 0.8986], ["O", 0.1335, 0.5622, 0.7603], ["N", 0.8736, 0.9039, 0.8426], ["La", 0.0868, 0.7861, 0.4845], ["O", 0.0779, 0.2839, 0.6211], ["O", 0.1875, 0.4343, 0.949], ["O", 0.6461, 0.9248, 0.8851], ["O", 0.1323, 0.9631, 0.4809], ["La", 0.5716, 0.0532, 0.8516], ["O", 0.7852, 0.3551, 0.8884], ["O", 0.9854, 0.4379, 0.8746], ["La", 0.6349, 0.3878, 0.8496], ["O", 0.6686, 0.2281, 0.6493], ["O", 0.9529, 0.7114, 0.5104], ["O", 0.4001, 0.5706, 0.9369], ["O", 0.6132, 0.2132, 0.874], ["O", 0.4246, 0.576, 0.6044], ["La", 0.8903, 0.3736, 0.71], ["N", 0.6504, 0.6089, 0.6509], ["O", 0.6025, 0.5532, 0.5479], ["O", 0.7308, 0.5546, 0.847], ["O", 0.7745, 0.7293, 0.9121], ["O", 0.9705, 0.9105, 0.5779], ["O", 0.2594, 0.6481, 0.8864], ["N", 0.6306, 0.0276, 0.7905], ["O", 0.6273, 0.1393, 0.4672], ["La", 0.7734, 0.5105, 0.7833], ["O", 0.3251, 0.6273, 0.8027], ["O", 0.0562, 0.4596, 0.4856], ["La", 0.4385, 0.2519, 0.8973], ["O", 0.8276, 0.544, 0.7234], ["La", 0.0794, 0.7956, 0.912], ["N", 0.3074, 0.2811, 0.487], ["O", 0.37, 0.3118, 0.8418], ["O", 0.2798, 0.0212, 0.5502], ["La", 0.9003, 0.3387, 0.5959], ["O", 0.1713, 0.5389, 0.5513], ["O", 0.5592, 0.0697, 0.549], ["O", 0.4202, 0.7979, 0.5406], ["N", 0.4727, 0.6959, 0.8586], ["O", 0.5144, 0.3214, 0.6125], ["O", 0.5621, 0.3085, 0.5321], ["La", 0.9943, 0.5562, 0.5391], ["O", 0.4919, 0.4899, 0.8116], ["N", 0.8723, 0.7387, 0.6813], ["La", 0.8485, 0.5552, 0.8907], ["La", 0.1832, 0.6833, 0.6673], ["N", 0.5312, 0.4193, 0.8999], ["N", 0.6267, 0.5825, 0.464], ["O", 0.9079, 0.8274, 0.7629], ["N", 0.0965, 0.183, 0.4526], ["O", 0.9759, 0.8526, 0.9594], ["La", 0.5241, 0.1681, 0.6773], ["O", 0.6927, 0.5534, 0.9621], ["O", 0.9554, 0.0178, 0.6746], ["La", 0.8244, 0.9298, 0.9031], ["O", 0.3871, 0.8364, 0.7854], ["La", 0.305, 0.7757, 0.8447], ["O", 0.0142, 0.204, 0.8399], ["La", 0.5212, 0.4715, 0.9565], ["La", 0.0091, 0.9257, 0.7248], ["La", 0.2398, 0.7175, 0.7587], ["O", 0.8012, 0.9892, 0.5275], ["La", 0.6038, 0.9067, 0.6619], ["O", 0.8372, 0.3551, 0.9712], ["La", 0.4584, 0.9547, 0.5832], ["N", 0.3855, 0.8903, 0.9752], ["N", 0.1089, 0.0684, 0.7431], ["La", 0.3138, 0.4478, 0.8008], ["N", 0.2214, 0.7698, 0.6144], ["O", 0.8252, 0.1705, 0.5993], ["La", 0.9166, 0.0727, 0.5612], ["N", 0.4648, 0.0154, 0.6424], ["N", 0.6811, 0.7955, 0.501], ["N", 0.1486, 0.8269, 0.8044], ["O", 0.1599, 0.3249, 0.7854], ["O", 0.4585, 0.0075, 0.4818], ["O", 0.9861, 0.5046, 0.5977]]}, "definitions": "The barrier for holes is the channel's valence edge less the insulator's, and that for electrons is the insulator's conduction edge less the channel's. By our own rule, the glass's valence edge passes over one filled level for every 20 anions, which in oxides usually puts it 0.2 to 0.7 eV under the highest, and with nitrogen can put it further. Its conduction edge passes over up to as many empty levels that are spread over fewer than ten atoms.", "notes_on_the_results": {"caveats": ["The channel has next to no gap in this calculation, and any that the real one has would lower the barrier for electrons."]}, "run_times": ["r²SCAN and HSE06 on the channel's crystal in our DFT code (8 atoms): 59 s on 16 vCPUs (AMD EPYC).", "melt, quench and vibrations of the glass with PET-MAD, 6 runs (92 atoms): 809 to 1,671 s each on 4 vCPUs (AMD EPYC, Intel Xeon).", "r²SCAN relaxation of the glass in our DFT code, 6 runs (92 atoms): 412 to 1,314 s each on 16 vCPUs (AMD EPYC).", "levels of the glass in our DFT code, once with HSE06 and twice with dielectric-dependent PBE0, 6 runs (92 atoms): 327 to 481 s each on 16 vCPUs (AMD EPYC).", "melt and quench of the insulator on the channel with PET-MAD, 10 runs (262 atoms): 718 to 1,520 s each on 16 vCPUs (AMD EPYC, Intel Xeon).", "r²SCAN relaxation of the stack in our DFT code, 10 runs (262 atoms): 1,442 to 2,694 s each on 16 vCPUs (Intel Xeon)."]}